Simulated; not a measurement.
{"material": "amorphous In₆₅Mg₁₄Ge₁₃Zn₈ oxide", "family": "amorphous oxide semiconductors", "design": {"base": "In", "second": "Ge", "second_percent": 13, "third": "Mg", "third_percent": 14, "fourth": "Zn", "fourth_percent": 8}, "nominal_atomic_percent": {"Ge": 5.3, "In": 26.48, "Mg": 5.7, "O": 59.27, "Zn": 3.26}, "method": "One cell of this glass, which learned potentials quenched from the melt and DFT then relaxed. One cell's values scatter about the glass's. Springs kept the hot anions from pairing. So fast a quench leaves more disorder than a real glass has, and the composition may really crystallise or unmix. VASP then calculated the cells in r²SCAN+rVV10 at one k-point, without spin. A cell counts as relaxed if no force is over 0.15 eV/Å. A learned potential proposes how the ions follow a strain or a field, and directions in which it slides are pinned. That can leave one cell's modulus a fifth too high. The moduli are Voigt's averages, an upper bound. Neighbours are counted within 1.32 times the cation's usual distance to its three nearest anions, and their means are over the cations. The mean bond length averages each kind of bond's median. The formation energy is from the elements' crystals and molecules, whose runs had their own cutoff and k-meshes, with no correction. The electrons' responses are plain r²SCAN's. The spectrum is of independent electrons on a finer mesh, with the empty bands raised by HSE06's shift. Tauc's line is fitted where α is 30,000 to 200,000 per cm, and no gap is given where it ends well below the cells' lowest transitions. The index is at 633 nm, from ε∞ in a finite field, with that spectrum's dispersion.", "check_against_measurements": {"summary": "Against measurements on dense films and bulk glasses of oxides and oxynitrides, this method's mean error, and its root-mean-square error in a change, were: density 1% low and 5% (45 cases); Young's modulus 18% low and 21% (29 cases); index 1% high and 3% (34 cases); dielectric constant κ 3% low and 37% (76 cases); Tauc gap 13% low and 23% (31 cases, and 1 with no value). Over amorphous materials of all sorts, they were 1% high and 2% for 50 bond lengths, and 1% high and 13% for 53 coordination numbers. No formation energy or thermal conductivity was compared.", "properties": {"density": {"bar": "met", "least_change_taken_as_resolved": "12%"}, "Young's modulus": {"bar": "missed, with an error in a change of 21% (23% among films), against a bar of 11% and 64% for predicting no change", "least_change_taken_as_resolved": "26%"}, "refractive index": {"bar": "missed, with an error in a change of 4.1% among films, against a bar of 3.5% and 19% for predicting no change", "least_change_taken_as_resolved": "7%"}, "dielectric constant κ": {"bar": "missed, with an error in a change of 37% (45% among films), against a bar of 15% and 90% for predicting no change", "least_change_taken_as_resolved": "57%"}, "mean bond length": {"bar": "missed, with an error in a change of 2.7% among films, against a bar of 2% and 22% for predicting no change", "least_change_taken_as_resolved": "4%"}, "mean coordination number": {"bar": "missed, with an error in a change of 13% (15% among films), against a bar of 10% and 69% for predicting no change", "least_change_taken_as_resolved": "17%"}}}, "atoms_in_the_cell": {"Ge": 5, "In": 26, "Mg": 6, "O": 58, "Zn": 3}, "density_g_per_cm3": 5.926, "youngs_modulus_gpa": 93.828, "mean_coordination": 5.15, "mean_bond_length_angstrom": 2.082, "formation_energy_ev_per_atom": -1.899, "bulk_modulus_gpa": 92.985, "shear_modulus_gpa": 35.225, "failures": [], "structure_from_the_learned_potential": {"cubic_cell_side_angstrom": 10.924, "positions_angstrom": {"Ge": [[5.593, 8.795, 1.859], [6.756, 8.969, 7.681], [0.077, 7.855, 3.329], [8.936, 10.341, 9.424], [3.306, 10.761, 0.993]], "In": [[9.803, 10.632, 2.48], [0.704, 10.04, 10.52], [4.255, 8.501, 4.945], [3.206, 1.701, 8.853], [0.072, 6.874, 9.389], [5.555, 6.849, 9.927], [2.598, 4.042, 4.62], [7.532, 1.824, 0.83], [8.212, 3.118, 6.651], [8.128, 6.519, 1.209], [3.722, 0.848, 5.77], [2.782, 7.39, 0.928], [8.313, 4.561, 9.525], [0.207, 5.059, 1.679], [0.867, 8.514, 6.729], [10.742, 2.211, 10.131], [7.621, 4.504, 3.733], [9.973, 5.799, 6.107], [10.834, 2.819, 4.71], [3.346, 9.332, 8.6], [7.067, 0.621, 4.039], [7.847, 8.168, 4.209], [6.26, 6.244, 6.367], [4.822, 2.351, 2.603], [6.514, 1.08, 8.153], [2.426, 4.7, 10.233]], "Mg": [[4.849, 5.963, 3.095], [1.432, 4.009, 7.38], [1.161, 2.06, 1.973], [1.257, 10.89, 4.409], [5.254, 4.052, 10.749], [5.072, 3.811, 7.448]], "O": [[6.77, 5.293, 10.719], [6.624, 8.015, 0.691], [5.045, 5.797, 8.051], [9.406, 4.498, 7.783], [6.488, 4.217, 5.839], [6.897, 3.16, 8.466], [8.315, 9.88, 7.78], [1.09, 3.72, 3.092], [10.055, 1.856, 6.447], [10.919, 1.204, 3.417], [9.168, 4.996, 2.238], [0.113, 0.737, 0.769], [2.94, 0.149, 10.203], [1.667, 5.589, 8.489], [0.494, 9.532, 3.15], [1.234, 2.457, 8.558], [10.397, 0.372, 9.002], [4.043, 5.59, 0.39], [1.263, 8.743, 9.02], [9.151, 4.015, 4.971], [3.947, 8.116, 10.145], [4.619, 6.522, 4.989], [3.284, 4.252, 6.577], [7.621, 0.481, 9.895], [3.939, 3.518, 9.406], [7.026, 7.505, 8.53], [5.081, 1.081, 4.212], [5.555, 2.361, 0.65], [2.032, 1.926, 5.165], [9.469, 6.043, 10.536], [2.973, 8.037, 6.861], [3.038, 10.061, 4.754], [2.977, 1.252, 1.956], [0.25, 10.345, 6.078], [7.435, 1.13, 6.215], [10.321, 7.311, 7.533], [6.779, 6.23, 2.924], [6.262, 8.549, 6.045], [1.224, 6.274, 0.135], [2.145, 9.429, 1.083], [7.9, 0.192, 2.008], [1.056, 3.466, 0.393], [0.74, 4.568, 5.699], [8.626, 10.152, 4.446], [4.236, 7.754, 2.398], [9.325, 7.919, 2.63], [4.72, 1.82, 7.355], [1.232, 6.774, 2.601], [8.117, 6.573, 5.442], [4.971, 10.319, 1.237], [4.11, 4.173, 3.217], [5.493, 10.07, 8.237], [8.949, 2.958, 10.754], [0.016, 7.454, 5.016], [6.157, 9.198, 3.479], [2.61, 0.113, 7.549], [9.634, 9.193, 10.521], [7.063, 2.605, 2.972]], "Zn": [[0.676, 0.903, 7.312], [3.245, 6.127, 7.278], [9.249, 0.045, 6.117]]}}, "structure_relaxed_by_dft": {"cubic_cell_side_angstrom": 10.898, "positions_angstrom": {"Ge": [[5.601, 8.805, 1.857], [6.746, 8.921, 7.66], [0.094, 7.84, 3.322], [8.924, 10.28, 9.391], [3.3, 10.744, 1.0]], "In": [[9.778, 10.606, 2.462], [0.724, 10.027, 10.487], [4.226, 8.469, 4.907], [3.197, 1.71, 8.835], [0.045, 6.895, 9.38], [5.543, 6.833, 9.908], [2.608, 4.054, 4.614], [7.504, 1.795, 0.822], [8.193, 3.099, 6.63], [8.114, 6.509, 1.204], [3.715, 0.848, 5.767], [2.777, 7.38, 0.936], [8.275, 4.551, 9.496], [0.209, 5.054, 1.679], [0.871, 8.5, 6.715], [10.7, 2.212, 10.095], [7.598, 4.479, 3.713], [9.941, 5.793, 6.104], [10.816, 2.829, 4.698], [3.352, 9.305, 8.57], [7.044, 0.583, 4.028], [7.843, 8.14, 4.193], [6.217, 6.208, 6.314], [4.809, 2.323, 2.6], [6.501, 1.063, 8.136], [2.405, 4.706, 10.206]], "Mg": [[4.833, 5.949, 3.051], [1.402, 4.011, 7.368], [1.145, 2.07, 1.963], [1.254, 10.882, 4.394], [5.222, 4.046, 10.765], [5.057, 3.799, 7.451]], "O": [[6.742, 5.276, 10.711], [6.623, 8.011, 0.686], [5.033, 5.794, 8.028], [9.399, 4.479, 7.772], [6.462, 4.182, 5.818], [6.888, 3.145, 8.443], [8.307, 9.837, 7.742], [1.107, 3.726, 3.081], [10.034, 1.86, 6.438], [10.874, 1.216, 3.404], [9.147, 4.985, 2.244], [0.099, 0.738, 0.765], [2.923, 0.161, 10.184], [1.644, 5.595, 8.468], [0.502, 9.52, 3.141], [1.23, 2.458, 8.542], [10.374, 0.362, 8.976], [4.021, 5.586, 0.426], [1.277, 8.725, 8.988], [9.127, 4.01, 4.959], [3.951, 8.112, 10.133], [4.57, 6.479, 4.953], [3.269, 4.227, 6.581], [7.609, 0.452, 9.872], [3.931, 3.526, 9.396], [7.039, 7.478, 8.544], [5.068, 1.068, 4.214], [5.523, 2.331, 0.639], [2.026, 1.925, 5.15], [9.436, 6.02, 10.512], [2.973, 8.02, 6.827], [3.028, 10.044, 4.728], [2.957, 1.26, 1.966], [0.255, 10.321, 6.055], [7.414, 1.104, 6.195], [10.277, 7.316, 7.518], [6.767, 6.233, 2.929], [6.226, 8.501, 6.029], [1.204, 6.28, 0.139], [2.142, 9.408, 1.091], [7.863, 0.152, 1.989], [1.042, 3.461, 0.385], [0.746, 4.586, 5.676], [8.624, 10.113, 4.429], [4.236, 7.769, 2.406], [9.318, 7.897, 2.605], [4.716, 1.813, 7.352], [1.264, 6.754, 2.614], [8.093, 6.56, 5.442], [4.978, 10.333, 1.235], [4.115, 4.154, 3.2], [5.477, 10.027, 8.214], [8.907, 2.945, 10.721], [0.016, 7.437, 5.01], [6.158, 9.201, 3.485], [2.606, 0.114, 7.531], [9.64, 9.117, 10.474], [7.052, 2.575, 2.955]], "Zn": [[0.683, 0.904, 7.289], [3.221, 6.11, 7.255], [9.239, 0.043, 6.097]]}}, "run_times": ["melt and quench on the learned potential PET-MAD-S 1.6 (with VASP's single points, to correct its pressure), 6 runs (98 to 99 atoms): 1,819 to 4,204 s each on 16 vCPUs (AMD EPYC, Intel Xeon).", "r²SCAN+rVV10 relaxation in VASP, 6 runs (98 to 99 atoms): 687 to 2,660 s each on 16 vCPUs (AMD EPYC, Intel Xeon).", "r²SCAN response to a field in VASP, 4 runs (98 to 99 atoms): 1,221 to 1,729 s each on 16 vCPUs (Intel Xeon).", "r²SCAN+rVV10 force constants in VASP, 4 runs (98 to 99 atoms): 1,056 to 2,374 s each on 16 vCPUs (AMD EPYC, Intel Xeon).", "r²SCAN+rVV10 elastic constants in VASP, 6 runs (98 to 99 atoms): 1,720 to 3,503 s each on 16 vCPUs (AMD EPYC, Intel Xeon).", "HSE06 levels in VASP, 4 runs (98 to 99 atoms): 175 to 390 s each on 16 vCPUs (AMD EPYC, Intel Xeon).", "r²SCAN optical spectrum in VASP, 4 runs (98 to 99 atoms): 1,021 to 2,128 s each on 16 vCPUs (AMD EPYC, Intel Xeon)."]}